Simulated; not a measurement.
{"formula": "Sn3Se2Cl2", "space_group": "C2/m", "property": "band gap", "method": {"name": "HSE06, without phonons or spin–orbit coupling, but for the values that name the coupling", "program": "dft", "known_error": "In our tests on 27 semiconductors to which it gave under 1 eV, HSE06 missed the measured gap by 0.2 eV on average."}, "notes": ["HSE06's band edges were sought on its k-mesh, at points where the ground state's bands lie at or near their edges, and where its own levels pointed to a narrower gap. So a place that symmetry doesn't fix is usually taken from those bands, and is only rough.", "The change that spin–orbit coupling makes to the gap is from HSE06 made self-consistent with it.", "Coordinates of k are in the reciprocal axes of the conventional cell."], "values": {"band_gap_eV": 0.98, "gap_type": "indirect", "valence_top_at": "near k = (0.58, 0, 0.14)", "conduction_bottom_at": "zone-boundary point k = (1, 0, −0.5)", "least_direct_gap_eV": 1.45, "least_direct_gap_at": "near k = (0.58, 0, 0.14)", "band_gap_with_spin_orbit_eV": 0.93, "least_direct_gap_with_spin_orbit_eV": 1.36}, "structure": {"cell": {"a": 15.791, "b": 4.078, "c": 6.29, "beta": 100.82}, "sites": [["Sn", "2a", 0, 0, 0], ["Sn", "4i", 0.2529, 0, 0.7786], ["Se", "4i", 0.1521, 0, 0.3595], ["Cl", "4i", 0.4172, 0, 0.1945]], "relaxed_in": "r²SCAN+rVV10", "starting_structure": "a calculated one from the Alexandria database"}, "ground_state": {"method": "r²SCAN+rVV10", "program": "dft", "energy_above_hull_meV_per_atom": 54, "band_gap_eV": 0.72, "band_gap_with_spin_orbit_eV": 0.68, "magnetic_order": "none"}, "run_times": {"this_property": ["HSE06 single point with band energies, 2 runs (7 atoms): 4 s (25 k-points, bands at 2 k-points) and 11 s (100 k-points, bands at 7 k-points) on 16 vCPUs (AMD EPYC).", "HSE06+SOC single point with band energies (7 atoms, 25 k-points, bands at 2 k-points): 38 s on 16 vCPUs (Intel Xeon).", "Together these used 14 vCPU-minutes."]}}